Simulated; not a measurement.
{"formula": "Na2Mn2TiSe6", "space_group": "C2/m", "property": "magnetocrystalline anisotropy and orbital moments", "method": {"name": "r²SCAN with spin–orbit coupling, in the projected form, by second variation", "program": "dft", "known_error": "Our tests hardly cover such a crystal, and so don't give its error. r²SCAN has no unique form for spins that can tilt. On 60 random magnets with small cells, in the DFT code but with older PAW data and coarser k-meshes, the spin–orbit part in its multicollinear form, which we trust less, differed from the projected form's by a median of 21%, and had the other sign for 6. In the projected form, second variation came within 10% of self-consistent runs for 56 of the 58 of those that had both."}, "notes": ["These values belong to the calculated collinear order, which may well not be the real one, and another order would have others.", "The anisotropy is for 0 K, and includes the dipolar energy. We haven't tested the orbital moments against measurements.", "An element's sites are numbered as they come in the structure.", "The remaining notes are on the crystal's structure and ground state.", "r²SCAN can choose the wrong magnetic order, or give one to a crystal that really has none."], "caution": "Some of these results are doubtful; see the notes after them.", "values": {"anisotropy_constant_MJ_per_m3": 0.2, "anisotropy_energy_meV_per_magnetic_atom": 0.16, "easy_axis": "[−0.19 0.16 1]", "hard_axis": "[1 −0.97 0.73]", "direction_is_clear_of_the_known_error": null, "orbital_moments_μB": {"spins along [−0.19 0.16 1]": {"Mn": 0.024, "Se2": 0.007}, "spins along [1 0.35 0.31]": {"Mn": 0.02, "Se2": 0.005}}}, "structure": {"cell": {"a": 6.664, "b": 10.858, "c": 7.424, "beta": 109.17}, "sites": [["Na", "4g", 0, 0.1691, 0], ["Mn", "4h", 0, 0.3314, 0.5], ["Ti", "2c", 0, 0, 0.5], ["Se", "4i", 0.2701, 0, 0.304], ["Se", "8j", 0.2206, 0.167, 0.711]], "relaxed_in": "r²SCAN", "starting_structure": "a calculated one from the Alexandria database"}, "ground_state": {"method": "r²SCAN", "program": "dft", "energy_above_hull_meV_per_atom": 4, "magnetic_order": "antiferromagnetic"}, "notes_on_the_results": {"notes": ["In the calculated order, spins are opposed in all of the Mn–Mn pairs at 3.66 Å and in half at 3.77 Å. The real crystal's pattern can be another.", "These values may be far off, even in sign, since it is an insulator whose Mn has 4 of one spin's d orbitals, and none of the other's, over 80% full.", "Spin–orbit coupling is added to the collinear state by second variation. In r²SCAN the spin moments within atomic spheres are Mn ±3.80, Ti ±0.06, Se2 ±0.06 μB. Without spin–orbit coupling, and on a rough k-mesh, the gap is about 0.4 eV.", "The easiest direction comes out as [−0.19 0.16 1]. Spins along [1 0.35 0.31] cost 0.156 meV per magnetic atom more, and along [1 −0.97 0.73], the hardest, 0.416. The barrier between the first two is K = 0.197 MJ/m³, to within about 0.001 from the k-points and their smearing. In our tests on insulators semilocal functionals have missed by as much as this K, so which direction is easiest is in some doubt. The order has less symmetry than the crystal, and this is for the domain whose spins are reversed by the shortest step along [1 −1 0] and kept by that along [110].", "In meV per magnetic atom, the energy along [1 0.35 0.31] less that along [−0.19 0.16 1] is made of +0.137 from spin–orbit coupling in second variation and +0.020 from the dipolar fields between the atoms (without a sample's shape). Half the change in each element's spin–orbit energy is Na +0.000, Mn +0.044, Ti +0.001, Se +0.089. That splits what two elements cause together equally between them, and would add up to the first part if second order were exact.", "Orbital moments are means over a site's atoms, projected on orthogonalised (Löwdin) atomic orbitals, in second variation, and positive where parallel to the atom's spin.", "The dipolar part is summed over the spin density of the run without spin–orbit coupling. It leaves out each atom's field on itself, taking an atom to be all the points that lie nearest to it. With touching spheres as the atoms, it would be +0.021 meV per magnetic atom, in place of +0.020.", "In its projected form, r²SCAN sees the spin density only along the direction that is being tested, so a tilt of the spins away from that direction has no exchange field.", "The finest k-mesh has 288 points, with a smearing of 0.05 eV. The directions are compared by their free energies at that smearing. The PAW data and the cutoff, of 528 eV, are the defaults of the DFT code.", "The remaining notes are on the crystal's structure and ground state.", "Without a U, the gap in r²SCAN of a compound with moments on an open d shell can be several times too narrow."]}, "run_times": {"this_property": ["r²SCAN single point (22 atoms, 36 k-points, spin-polarised): 37 s on 8 vCPUs (Intel Xeon).", "NumPy and SciPy, dipolar sum over the spin density: 13 s on 8 vCPUs (Intel Xeon).", "r²SCAN single point with force-theorem magnetic anisotropy, continued from the converged state, 2 runs (22 atoms, 36 k-points, spin-polarised): 4.0 min and 13 min (288-point k-mesh for the non-self-consistent bands) on 8 vCPUs (Intel Xeon).", "Together these used 2.4 vCPU-hours."]}}